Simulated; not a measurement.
{"formula": "TaMoIr6", "space_group": "P-6m2", "property": "electric field gradients and quadrupole couplings", "method": {"name": "r²SCAN", "program": "dft", "known_error": "These runs use's own PAW data, which differ from the ground state's."}, "notes": ["The gradients are for atoms at rest. Vzz is the tensor's principal value of largest size. A coupling is the size of eQVzz/h, for the isotope's tabulated quadrupole moment Q (Stone, IAEA, INDC(NDS)-0833, 2021). A site's number counts its element's sites in the structure's order.", "Spin–orbit coupling is left out, which can move the gradients at and beside Ta and Ir. In our tests it moved some heavy elements' by next to nothing, and Bi's in Bi₂Se₃ by over half."], "caution": "Some of these results are doubtful; see the notes after them.", "structure": {"cell": {"a": 5.523, "c": 4.419}, "sites": [["Ta", "1a", 0, 0, 0], ["Mo", "1d", "1/3", "2/3", 0.5], ["Ir", "3j", 0.4993, 0.5007, 0], ["Ir", "3k", 0.8299, 0.1701, 0.5]], "relaxed_in": "r²SCAN", "starting_structure": "a calculated one from the Open Quantum Materials Database"}, "values": {"sites": {"Ta": {"Vzz_1e21_V_per_m2": -7.19, "asymmetry": 0.0, "isotope": "181Ta", "quadrupole_coupling_size_MHz": 551, "highest_NQR_line_MHz": 118}, "Mo": {"Vzz_1e21_V_per_m2": -2.38, "asymmetry": 0.0, "isotope": "95Mo", "quadrupole_coupling_size_MHz": 1.26, "highest_NQR_line_MHz": 0.379}, "Ir1": {"Vzz_1e21_V_per_m2": -6.05, "asymmetry": 0.08, "Vzz_axis": "along c", "isotope": "191Ir", "quadrupole_coupling_size_MHz": 119, "highest_NQR_line_MHz": 59.8}, "Ir2": {"Vzz_1e21_V_per_m2": -8.34, "asymmetry": 0.58, "Vzz_axis": "along c", "isotope": "191Ir", "quadrupole_coupling_size_MHz": 164, "highest_NQR_line_MHz": 86.8}}}, "ground_state": {"method": "r²SCAN", "program": "dft", "energy_above_hull_meV_per_atom": 2, "magnetic_order": "none"}, "notes_on_the_results": {"notes": ["By Löwdin's projections in the DFT code, Ir1's d orbitals hold 7.87 electrons, and dxy + dx²−y² − (dxz + dyz)/2 − dz² is +0.04, with z along the axis of Vzz; Ir2's d orbitals hold 7.87 electrons, and dxy + dx²−y² − (dxz + dyz)/2 − dz² is −0.01, with z along the axis of Vzz. These counts move charge from anions to cations, so they compare only between sites with like neighbours, and to about 0.03 electron. A positive imbalance makes Vzz more positive, but uneven p orbitals, which aren't counted, often outweigh it.", "The gradient at Ir1 and Ir2 is less sure than the known error says.", "At Ta and Mo, a coarser mesh of k-points may change the gradient by up to a quarter, or by 0.04 × 10²¹ V/m² where it is small."]}, "run_times": {"this_property": ["r²SCAN single point with electric field gradients (8 atoms, 4,275 k-points): 1.9 min on 4 vCPUs (Intel Xeon).", "r²SCAN single point with electric field gradients on a coarser k-mesh as a check (8 atoms, 2,160 k-points): 2.6 min on 4 vCPUs (Intel Xeon).", "r²SCAN single point (8 atoms, 891 k-points): 26 s on 4 vCPUs (AMD EPYC).", "Together these used 20 vCPU-minutes."]}}